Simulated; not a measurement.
{"formula": "Y2Pd5Pt", "space_group": "Pbam", "property": "relaxed structure and formation energy", "method": {"name": "r²SCAN", "program": "our DFT code", "known_error": "On alloys and other crystals with few anions or none in our tests, it missed measured formation enthalpies by 0.05 eV per atom and volumes by 1.5% on average. Its competing phases and elements may have used any of our builds. Put on one zero, their energies agreed within 0.13 meV per atom in nine of ten, but about one magnetic run in fifty ended in another state."}, "notes": ["A learned potential took the relaxation's first steps, and DFT finished it. No distortion of lower symmetry was looked for, except any that an order of spins or orbitals brings, so the crystal may be unstable against one.", "The values with spin–orbit coupling rest on a further run, with no atom moved. All the others leave it out. In our tests on six compounds, our DFT code and VASP differed by 0.01 eV per atom on average in the coupling's effect on the formation energy.", "The hull is built from a list of measured and predicted phases of these elements, in the same method. Most of those were relaxed by a learned potential and then loosely by DFT, which in a few left the potential's cell as it was.", "In our tests the cohesive energies of 22 transition metals missed by 0.4 eV per atom on average, and a compound carries its elements' errors in proportion.", "The states at the Fermi level are averaged over about 0.1 eV.", "A label such as Pd1 counts that element's sites, in the structure's order.", "The formation energy is relative to hcp Y (ferromagnetic in r²SCAN, unlike the real metal; the moments lower that metal by about 40 meV per Y atom), fcc Pd (ferromagnetic in r²SCAN, unlike the real metal; the moments lower that metal by about 10 meV per Pd atom) and fcc Pt.", "Our list of phases has no other structure of this formula, so none was compared."], "structure": {"cell": {"a": 5.791, "b": 11.587, "c": 4.097}, "sites": [["Y", "4g", 0.2506, 0.1246, 0], ["Pd", "2b", 0, 0, 0.5], ["Pd", "4g", 0.2499, 0.3748, 0], ["Pd", "4h", -0.0002, 0.7495, 0.5], ["Pt", "2d", 0, 0.5, 0.5]], "relaxed_in": "r²SCAN", "before_relaxation": {"source": "a calculated one from the Alexandria database", "space_group": "Pbam", "cell": {"a": 5.835, "b": 11.676, "c": 4.139}, "sites": [["Y", "4g", 0.2492, 0.1247, 0], ["Pd", "2b", 0, 0, 0.5], ["Pd", "4g", 0.2476, 0.3751, 0], ["Pd", "4h", 0.0023, 0.7498, 0.5], ["Pt", "2d", 0, 0.5, 0.5]]}}, "values": {"formation_energy_eV_per_atom": -0.916, "energy_above_hull_meV_per_atom": 2, "cohesive_energy_eV_per_atom": 5.22, "band_gap_eV": 0.0, "states_at_fermi_level_per_eV_per_atom": 0.47, "unenhanced_sommerfeld_coefficient_mJ_per_K2_per_mol_of_atoms": 1.11, "density_g_per_cm3": 10.93, "volume_Å3_per_atom": 17.18, "magnetic_order": "none", "formation_energy_with_spin_orbit_eV_per_atom": -0.902, "band_gap_with_spin_orbit_eV": 0.0, "states_at_fermi_level_with_spin_orbit_per_eV_per_atom": 0.5, "dimensions_of_bonding": 3, "is_polar": false, "nearest_neighbours_Å": {"Pd–Pt": 2.89, "Y–Pd": 2.89}, "neighbours": {"Y": "10 Pd (4 at 2.89 and 6 at 2.90 Å) and 2 Pt at 2.89 Å [cuboctahedron]", "Pd1": "2 Pt at 2.90 Å, 4 Y at 2.90 Å and 6 Pd at 2.90 Å [cuboctahedron]", "Pd2": "4 Y (2 at 2.89 and 2 at 2.90 Å), 6 Pd (2 at 2.89 and 4 at 2.90 Å) and 2 Pt at 2.90 Å [cuboctahedron]", "Pd3": "1 Pt at 2.89 Å, 7 Pd (2 at 2.89 and 5 at 2.90 Å) and 4 Y (2 at 2.89 and 2 at 2.90 Å) [cuboctahedron]", "Pt": "8 Pd (2 at 2.89 and 6 at 2.90 Å) and 4 Y at 2.89 Å [cuboctahedron]"}, "lowest_mixture_of_other_formulas": [{"formula": "YPd3", "space_group": "Pm-3m", "share_of_atoms": 0.5, "formation_energy_eV_per_atom": -0.883, "structure_is_from": "the Materials Project"}, {"formula": "YPd2Pt", "space_group": "P4/mmm", "share_of_atoms": 0.5, "formation_energy_eV_per_atom": -0.953, "structure_is_by_analogy": true}], "energy_above_that_mixture_meV_per_atom": 2}, "notes_on_the_results": {"notes": ["The relaxed crystal is itself among the listed phases, one from OQMD.", "No lower state came from starting with parallel spins."]}, "run_times": {"relaxation_and_ground_state": ["The learned potential PET-MAD, first guess at the structure, which DFT may not use (16 atoms): 11 s on 4 vCPUs (Intel Xeon).", "Our DFT code, r²SCAN single point, 2 runs (16 atoms): 20 s (150 k-points, light settings) and 21 s (32 k-points, spin-polarised) on 4 vCPUs (Intel Xeon).", "Our DFT code, r²SCAN single point, 3 runs (16 atoms): from 11 s to 14 s (both of those: 150 k-points, spin-polarised, light settings) on 16 vCPUs, summing to 39 s.", "Our DFT code, r²SCAN relaxation (16 atoms, 140 k-points, 4 steps): 15 s on 16 vCPUs (Intel Xeon).", "Our DFT code, r²SCAN single point with band energies (16 atoms, 180 k-points, bands at 156 k-points): 25 s on 16 vCPUs (Intel Xeon).", "Our DFT code, r²SCAN single point with density of states (16 atoms, 64 k-points, 512-point k-mesh for the density of states): 12 s on 16 vCPUs (Intel Xeon).", "Our DFT code, r²SCAN+SOC single point with density of states (16 atoms, 64 k-points, 512-point k-mesh for the density of states): 2.1 min on 16 vCPUs (Intel Xeon).", "Together these used 61 vCPU-minutes."]}}